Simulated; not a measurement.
{"formula": "LiFeVSe3", "space_group": "P2_1/m", "property": "band gap", "method": {"name": "HSE06, without phonons or spin–orbit coupling", "program": "dft", "known_error": "In our tests HSE06 left no gap in two magnets that are measured to have one of about 1 eV or more."}, "notes": ["The calculation keeps the crystal's symmetry, so it could miss a gap that needs orbitals or charges to order, or atoms to pair.", "The remaining notes are on the crystal's structure and ground state.", "r²SCAN can give a metal moments that are too large, or that the real one lacks, and can choose the wrong order."], "caution": "The crystal's structure or ground state is in some doubt; see the notes after the results.", "structure": {"cell": {"a": 7.378, "b": 3.6, "c": 9.057, "beta": 105.68}, "sites": [["Li", "2e", 0.262, 0.25, 0.245], ["Fe", "2e", 0.4171, 0.25, 0.9037], ["V", "2e", 0.8174, 0.25, 0.3331], ["Se", "2e", 0.4187, 0.25, 0.6445], ["Se", "2e", 0.7718, 0.25, 0.0345], ["Se", "2e", 0.926, 0.25, 0.6334]], "relaxed_in": "r²SCAN", "starting_structure": "a calculated one from the Open Quantum Materials Database"}, "values": {"band_gap_eV": 0.0}, "ground_state": {"method": "r²SCAN", "program": "dft", "energy_above_hull_meV_per_atom": 48, "band_gap_eV": 0.0, "magnetic_order": "antiferromagnetic", "kind_of_order_is_decided_in_this_method": false}, "notes_on_the_results": {"notes": ["The valence and conduction bands overlap, by at least 0.30 eV.", "The remaining notes are on the crystal's structure and ground state.", "The magnetic order is undecided, since the lowest states are too close to rank with confidence.", "The ground state's bands, in r²SCAN, touch or overlap only slightly, and that functional can close a real gap."]}, "run_times": {"this_property": ["HSE06 single point with band energies, 2 runs (24 atoms, 36 k-points, bands at 9 k-points, spin-polarised): 2.4 to 4.4 min each on 32 vCPUs (Intel Xeon).", "PBEsol+U single point, 6 runs (24 atoms, 6 k-points, spin-polarised): 9 to 31 s each on 4 vCPUs (Intel Xeon), summing to 1.8 min.", "PBEsol+U search for the lowest filling of the orbitals (24 atoms, 6 k-points, spin-polarised, light settings): 8.3 min on 4 vCPUs (Intel Xeon).", "Together these used 4.3 vCPU-hours."]}}